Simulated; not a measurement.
{"formula": "SnNbF7", "space_group": "P2_1/m", "property": "spin–orbit splittings at the band edges", "method": {"name": "r²SCAN with spin–orbit coupling", "program": "dft", "known_error": "In our tests on 11 semiconductors with no atom heavier than tellurium, r²SCAN's split-off energies were typically 5% under the measured ones (in Carrier and Wei, arXiv:cond-mat/0403409), while its gaps are usually too narrow, and its spin splittings have had only one test against measurement (Sakano et al., arXiv:1205.3005)."}, "notes": ["The bands, and so the gap, were made self-consistent with spin–orbit coupling, with no atom moved.", "The crystal has an inversion, which with time reversal keeps every level twofold, so no band's spins are split.", "Coordinates of k are in the reciprocal axes of the conventional cell.", "The remaining notes are on the crystal's structure and ground state.", "The gap of a halide in r²SCAN+rVV10 is typically 25 to 35% too narrow, by our tests."], "structure": {"cell": {"a": 4.877, "b": 7.264, "c": 6.731, "beta": 93.69}, "sites": [["Sn", "2e", 0.0503, 0.25, 0.1698], ["Nb", "2e", 0.5428, 0.25, 0.7015], ["F", "2e", 0.3773, 0.25, 0.4175], ["F", "2e", 0.404, 0.25, 0.9849], ["F", "2e", 0.8494, 0.25, 0.5447], ["F", "4f", 0.2014, 0.571, 0.1486], ["F", "4f", 0.3193, 0.0399, 0.6942]], "relaxed_in": "r²SCAN+rVV10", "starting_structure": "a guess, made by putting other elements into another crystal's structure, and relaxing or resizing it with learned potentials"}, "values": {"r²SCAN_gap_without_the_coupling_eV": 3.51, "r²SCAN_gap_with_the_coupling_eV": 3.5, "valence_top_at": "near k = (0.15, 0, −0.35)", "conduction_bottom_at": "zone-boundary point k = (0.5, 0, −0.5)", "valence_spin_splitting_meV": 0, "valence_spin_splitting_coefficient_α_eV_Å": 0, "conduction_spin_splitting_meV": 0, "conduction_spin_splitting_coefficient_α_eV_Å": 0}, "ground_state": {"method": "r²SCAN+rVV10", "program": "dft", "energy_above_hull_meV_per_atom": 0, "magnetic_order": "none"}, "notes_on_the_results": {"notes": ["Without the coupling, neither edge is a threefold level that lies clear of the other bands, so no split-off energy is given."]}, "run_times": {"this_property": ["r²SCAN single point (18 atoms, 40 k-points): 11 s on 4 vCPUs (AMD EPYC).", "r²SCAN single point (18 atoms, 168 k-points): 10 s on 16 vCPUs (AMD EPYC).", "r²SCAN single point with band energies (18 atoms, 40 k-points, bands at 110 k-points): 13 s on 16 vCPUs (AMD EPYC).", "r²SCAN single point with band energies (18 atoms, 40 k-points, bands at 39 k-points): 12 s on 4 vCPUs (AMD EPYC).", "r²SCAN+SOC single point with band energies (18 atoms, 40 k-points, with a search for the band edges over many further k-points): 19 s on 16 vCPUs (AMD EPYC).", "Together these used 13 vCPU-minutes."]}}